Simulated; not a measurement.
{"formula": "Mo6Fe3NiN2", "space_group": "P2_1", "property": "magnetic ground state among collinear orders", "method": {"name": "r²SCAN", "program": "dft", "known_error": "On metals of V to Ni other than oxides and halides in our tests, it told rightly whether a magnet has a net moment or is an antiferromagnet in 82 of 96, made strong magnets' net moments 14% too large on average, and gave moments to 13 of 22 that have no magnetic order. Its competing phases and elements may have used any of our builds. Put on one zero, their energies agreed within 0.13 meV per atom in nine of ten, but about one magnetic run in fifty ended in another state."}, "notes": ["The moments are spins alone, and a site's is that within a sphere whose radius is about 0.4 of its atom's shortest bond.", "A label such as Mo2 counts that element's sites, in the structure's order.", "Moments that are too large can reverse the polarisation's sign, as they do in iron.", "In our tests r²SCAN made most magnetic metals' net moments too large, a few by over half. A weak moment can be several times too large, and even a large one may not be real."], "caution": "Some of these results are doubtful; see the notes after them.", "values": {"magnetic_order": "ferromagnetic", "kind_of_order_is_decided_in_this_method": true, "net_moment_μB_per_formula_unit": 7.9, "magnetisation_T": 0.62, "site_moments_μB": {"Mo2": -0.1, "Mo3": -0.04, "Mo4": -0.07, "Mo6": -0.06, "Fe1": 2.83, "Fe2": 2.75, "Fe3": 2.76, "Ni": 0.29}, "spin_polarisation_at_fermi_level_percent": -39, "list_of_orders": [{"order": "parallel spins", "energy_meV_per_magnetic_atom": 0}, {"order": "spins opposed in none of the Fe1–Fe2 pairs at 2.46 Å, none of the Fe2–Fe3 pairs at 2.48 Å, none of the Fe1–Fe1 pairs at 4.21 Å and half of the Fe1–Fe3 pairs at 4.21 Å", "energy_meV_per_magnetic_atom": 35}, {"order": "spins opposed in none of the Fe1–Fe2 pairs at 2.46 Å, none of the Fe2–Fe3 pairs at 2.48 Å, all of the Fe1–Fe1 pairs at 4.21 Å and none of the Fe1–Fe3 pairs at 4.21 Å", "energy_meV_per_magnetic_atom": 36}, {"order": "spins opposed in all of the Fe1–Fe2 pairs at 2.46 Å, none of the Fe2–Fe3 pairs at 2.48 Å, none of the Fe1–Fe1 pairs at 4.21 Å and half of the Fe1–Fe3 pairs at 4.21 Å", "energy_meV_per_magnetic_atom": 72}]}, "structure": {"cell": {"a": 6.684, "b": 6.667, "c": 6.701, "beta": 90.74}, "sites": [["Mo", "2a", 0.0468, 0, 0.0462], ["Mo", "2a", 0.1264, 0.3262, 0.2998], ["Mo", "2a", 0.202, 0.5799, 0.6234], ["Mo", "2a", 0.2936, 0.6745, 0.1257], ["Mo", "2a", 0.3784, 0.9188, 0.7949], ["Mo", "2a", 0.4553, 0.2522, 0.5475], ["Fe", "2a", 0.0718, 0.198, 0.6791], ["Fe", "2a", 0.3201, 0.3044, 0.9311], ["Fe", "2a", 0.4289, 0.0531, 0.1818], ["Ni", "2a", 0.1831, 0.9442, 0.4337], ["N", "2a", 0.125, 0.7513, 0.8717], ["N", "2a", 0.3744, 0.5025, 0.3758]], "relaxed_in": "r²SCAN", "starting_structure": "a calculated one from the Materials Project"}, "ground_state": {"method": "r²SCAN", "program": "dft", "energy_above_hull_meV_per_atom": 39}, "notes_on_the_results": {"notes": ["By their coarse meshes of k-points, the list's energies can be several meV off.", "The polarisation is averaged over about 0.1 eV, and is negative since it favours the minority spin.", "This is the lowest state found from 34 collinear starts. The list's distances and energies, per Fe, are from rougher runs with fewer k-points, on the structure relaxed from parallel spins. With the two compared states relaxed and with the full k-points, the best other state lies 29 meV per Fe higher. The list leaves out further states, from +42 up."]}}